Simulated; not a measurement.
{"property": "adsorption energy", "adsorbate": "GaMe3", "adsorbate_name": "trimethylgallium", "adsorbate_formula": "C3H9Ga", "surface": "a free monolayer of MoS₂", "series": ["Adsorption of compounds of Ga on a free monolayer of MoS₂, changing the ligands", "Adsorption of the compounds MMe3 on a free monolayer of MoS₂, changing the central atom M", "Adsorption of GaMe3 on layered materials, changing the material"], "definition": "The energy of the slab with one adsorbate, less those of the relaxed clean slab and the free adsorbate, so that a negative one means binding. It has no zero-point, thermal or spin–orbit term.", "method": "Plane-wave PAW DFT, with a dipole correction and Gaussian smearing of 0.01 eV, extrapolated to none. r²SCAN+rVV10 relaxed the slabs at a cutoff of 570 eV with a shifted 2×2 mesh. rev-vdW-DF2, RPBE-D3, HSE06-D3 and ωB97M-V are self-consistent single points on those structures, at 510 eV (570 for ωB97M-V). D3 is the dftd3 library's, with zero damping for RPBE and Becke–Johnson damping for HSE06. The free adsorbate is in a box, at Γ, relaxed from a conformer that the learned potential OrbMol chose. The DFT code's cutoffs are the middle of a smooth edge, and its single points have its search for lower electronic states. The slab's runs have no spin, and that with the adsorbate was tested for a magnetic state.", "slab": "The sheet has the bulk crystal's lattice, and one atom is held so that it can't drift. Its cell has 32 S and 16 Mo, and one adsorbate on one side, which is 0.72 per nm².", "search": "The learned potential PET-MAD with D3 and another learned potential proposed poses from 240 starts and 48 further moves. DFT took a few steps in 10 trials, and went on to relax 3. The search was for the whole molecule, and didn't look for its reactions, whose products may lie much lower. Starts were put in contact, so a barrier may lie between the gas and a structure here.", "known_errors": "Against 9 measured energies of hydrocarbons, N₂ and CO on graphite or graphene, r²SCAN+rVV10 passed our check. It missed them by 0.01 eV on average (3% of their mean), and changes between like cases by 0.02 eV (7%). The other methods' errors in the energies were 6% in rev-vdW-DF2 and 6% in RPBE-D3. None of those adsorbates had Ga, so this case counts as unchecked. In 76 adsorptions of molecules on silicon and, less often, its oxide and nitride, mostly weak ones, the mean differences from our values corrected to CCSD(T) were 8% (0.05 eV) for r²SCAN+rVV10, 10% for rev-vdW-DF2, 12% for ωB97M-V, 15% for RPBE-D3 and 17% for HSE06-D3. In 70 random cases, two searches that were at least as thorough as this one differed by over 0.05 eV in five (by up to 1.2 eV, or about 50%), and in a sixth only one of them found a minimum with the molecule whole. So a lower structure is missed in a few per cent or more. In 25 cases, 1.3 to 2 times the area moved the energy by 0.02 eV on average (1%), and 0.19 at most. In 27 cases on nine crystalline faces, a slab half as thick again moved it by 0.01 eV on average (1%) and 0.08 at most, but on rutile TiO₂(110) the thickness moved it by up to 0.3 eV (12%).", "adsorption_energy_eV": {"r²SCAN+rVV10": -0.49, "rev-vdW-DF2": -0.47, "RPBE-D3": -0.54, "HSE06-D3": -0.72, "ωB97M-V": -0.57}, "agreement": "The 5 functionals agree on the sign. They span 0.25 eV, or 51% of r²SCAN+rVV10's value.", "in_r²SCAN+rVV10": {"geometry": {"about": "A bond here is a distance within 0.4 Å of the sum of two covalent radii, or 0.3 Å with H.", "binding": "No atom of it is within bonding distance of the surface, and it has no ordinary hydrogen bond.", "pair_that_comes_nearest_to_a_bond_ang": {"adsorbate Ga to surface S": 3.02}, "height_of_its_lowest_Ga_over_the_outermost_S_ang": 3.04, "largest_move_in_the_slab_but_for_H_ang": {"S": 0.01}, "shortest_distance_to_its_periodic_images_ang": 8.09}, "parts_of_the_energy_eV": {"straining_the_slab": 0.0, "straining_the_adsorbate": 0.04, "joining_the_two_in_those_shapes": -0.53}, "rVV10's_term_within_the_whole_eV": -0.34, "bader_charges_e": {"net_on_the_adsorbate's_atoms": -0.02}, "dipole_of_the_free_adsorbate_debye": 0.0, "shift_of_the_vacuum_level_on_adsorption_eV": 0.09, "structure": {"about": "In Å, from the slab's nearest atom, with z along the outward normal.", "cell_ang": [[12.693, 0.0, 0.0], [-6.346, 10.992, 0.0], [0.0, 0.0, 24.0]], "adsorbate": ["Ga 0.00 0.00 3.02", "C 1.91 0.43 3.21", "H 2.08 0.67 4.26", "H 2.21 1.30 2.63", "H 2.56 -0.41 2.96", "C -0.59 -1.86 3.21", "H 0.02 -2.56 2.63", "H -1.64 -2.01 2.96", "H -0.46 -2.13 4.26", "C -1.32 1.45 3.21", "H -1.62 1.47 4.26", "H -0.92 2.43 2.96", "H -2.23 1.27 2.63"], "nearest_atoms_of_the_slab": ["S 0.00 0.00 0.00", "S 3.18 0.00 -0.02", "S -1.59 2.76 -0.02", "S -1.59 -2.75 -0.02", "S 1.59 2.75 -0.01", "S 1.59 -2.75 -0.01", "S -3.18 0.00 -0.01", "S 4.76 2.75 -0.01", "S -4.76 2.75 -0.01", "S 0.00 -5.50 -0.01"]}}, "orbital_levels_from_the_vacuum_eV": {"about": "A thin slab's edges differ from a thick crystal's, and may be those of either face. An empty level within 1.2 eV of the vacuum is left out.", "r²SCAN+rVV10": {"clean_slab_over_the_whole_zone": {"highest_filled": -6.16, "lowest_empty": -4.4}, "free_adsorbate": {"highest_filled": -6.41}, "clean_slab_on_the_mesh": {"highest_filled": -6.19, "lowest_empty": -4.34}, "with_the_adsorbate_on_the_mesh": {"highest_filled": -6.26, "lowest_empty": -4.42, "shares_of_those_on_the_adsorbate": [0.03, 0.0]}}, "HSE06": {"clean_slab_over_the_whole_zone": {"highest_filled": -6.38, "lowest_empty": -4.23}, "free_adsorbate": {"highest_filled": -7.02}, "clean_slab_on_the_mesh": {"highest_filled": -6.44, "lowest_empty": -4.16}, "with_the_adsorbate_on_the_mesh": {"highest_filled": -6.55, "lowest_empty": -4.27, "shares_of_those_on_the_adsorbate": [0.01, 0.0]}}}, "runs_below": "They are those on the slab with its adsorbate, and any that ran out of memory. The references' had like inputs, and are left out with their warnings. The first steps were stopped after six on purpose, which the DFT code can call a failure.", "run_times": ["relaxations with a learned potential, and not DFT (61 atoms): 16 s on one shared H100.", "search for poses with the learned potential PET-MAD-S 1.6.0 and D3 (61 atoms): 384 s on 16 vCPUs (Intel Xeon).", "r²SCAN+rVV10 first steps from several poses in the DFT code, 3 runs (61 atoms): 501 to 858 s each on 8 vCPUs (AMD EPYC, Intel Xeon).", "r²SCAN+rVV10 relaxation, 3 runs (61 atoms): 52 to 399 s each on 8 vCPUs (AMD EPYC).", "r²SCAN+rVV10 single point, 2 runs (61 atoms): 665 to 856 s each on 8 vCPUs (AMD EPYC).", "rev-vdW-DF2 and RPBE single points (61 atoms): 77 s on 8 vCPUs (AMD EPYC).", "HSE06 single point (61 atoms): 23 s on one H200.", "ωB97M-V single point (61 atoms): 46 s on one H100."]}